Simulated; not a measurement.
{"formula": "La2SnO2S3", "space_group": "Pnma", "property": "effective masses", "method": {"name": "r²SCAN without spin–orbit coupling or phonons, as the bare bands' conductivity masses, averaged over each edge's carriers at 300 K", "program": "The DFT code and BoltzTraP2 26.3.1", "known_error": "In our tests against HSE06 with spin–orbit coupling, r²SCAN's mean masses were 8% off for the electrons of 12 semiconductors and 13% off for the holes of nine, which were mostly too light."}, "notes": ["A carrier's mass is the harmonic mean over directions.", "The distance to the next band is the least at one k-point, among the states within 0.1 eV of the edge.", "Spin–orbit coupling on its heavy atoms can change the masses markedly.", "The remaining notes are on the crystal's structure and ground state.", "The gap in r²SCAN is typically 20 to 30% too narrow, by our tests."], "structure": {"cell": {"a": 5.895, "b": 19.173, "c": 5.882}, "sites": [["La", "8d", 0.248, 0.063, 0.0017], ["Sn", "4c", 0.3462, 0.25, 0.4294], ["O", "8d", 0.0007, 0.0004, 0.7487], ["S", "4c", 0.2574, 0.25, 0.0186], ["S", "8d", 0.2437, 0.1339, 0.5128]], "relaxed_in": "r²SCAN", "starting_structure": "a calculated one from the Materials Project"}, "values": {"electron_mass_mₑ": 0.65, "electron_masses_by_direction_mₑ": {"along b": 0.58, "along a": 0.66, "along c": 0.73}, "electron_density_of_states_mass_mₑ": 0.59, "effective_density_of_conduction_states_at_300_K_per_cm3": 1.2e+19, "conduction_bottom_at": "Γ", "distance_to_the_next_conduction_band_eV": 0.11, "hole_mass_mₑ": 1.3, "hole_masses_by_direction_mₑ": {"along c": 1.1, "along a": 1.3, "along b": 1.6}, "hole_density_of_states_mass_mₑ": 1.5, "effective_density_of_valence_states_at_300_K_per_cm3": 4.8e+19, "valence_top_at": "Γ", "distance_to_the_next_valence_band_eV": 0.0}, "ground_state": {"method": "r²SCAN", "program": "dft", "energy_above_hull_meV_per_atom": 0, "magnetic_order": "none"}, "run_times": {"this_property": ["r²SCAN single point with band energies, 6 runs (32 atoms, 16 k-points): from 16 s (bands at 27 k-points) to 4.5 min (bands at 320 k-points) on 16 vCPUs (AMD EPYC), summing to 11 min.", "BoltzTraP2, band interpolation and Boltzmann transport (32 atoms, 10 bands, 493 irreducible k-points): 12 s on 4 vCPUs (AMD EPYC).", "Together these used 3.0 vCPU-hours."]}}